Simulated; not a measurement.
{"formula": "CaCo(CO3)2", "space_group": "R-3", "property": "magnetic ground state among collinear orders", "method": {"name": "r²SCAN+U (U = 2.3 eV on Co)", "program": "dft", "known_error": "On oxides and halides with a U in our tests, it told rightly whether a magnet has a net moment or is an antiferromagnet in 158 of 184, missed measured ordered moments by 0.3 μB on average, and gave an order to 10 of 11 that really have none. Its competing phases and elements may have used one too. Put on one zero, their energies agreed within 0.13 meV per atom in nine of ten, but about one magnetic run in fifty ended in another state."}, "notes": ["The moments are spins alone, and a site's is that within a sphere whose radius is about 0.4 of its atom's shortest bond.", "In our tests on oxides, the gap in r²SCAN with a U missed measured ones by 0.5 eV on average, and was about as often too wide as too narrow.", "The nearest spins form triangles, whose three spins can't all be opposed. So a non-collinear order, which this search leaves out, may be lower."], "caution": "Some of these results are doubtful; see the notes after them.", "values": {"magnetic_order": "antiferromagnetic", "kind_of_order_is_decided_in_this_method": true, "net_moment_μB_per_formula_unit": 0.0, "site_moments_μB": {"Co": [2.65, -2.65]}, "list_of_orders": [{"order": "the ground state's order (spins opposed in 2/3 of the Co–Co pairs at 4.83 Å and 1/3 at 6.00 Å)", "energy_meV_per_magnetic_atom": -0.7}, {"order": "spins opposed in 2/3 of the Co–Co pairs at 4.83 Å and 2/3 at 6.00 Å", "energy_meV_per_magnetic_atom": -0.7}, {"order": "spins opposed in none of the Co–Co pairs at 4.83 Å and all at 6.00 Å", "energy_meV_per_magnetic_atom": 0.0}, {"order": "parallel spins", "energy_meV_per_magnetic_atom": 0}]}, "structure": {"cell": {"a": 4.83, "c": 15.932}, "sites": [["Ca", "3a", 0, 0, 0], ["Co", "3b", 0, 0, 0.5], ["C", "6c", 0, 0, 0.2423], ["O", "18f", 0.0244, 0.2775, 0.2434]], "relaxed_in": "r²SCAN+U (U = 2.3 eV on Co)", "starting_structure": "a calculated one from the Alexandria database"}, "ground_state": {"method": "r²SCAN+U", "program": "dft", "energy_above_hull_meV_per_atom": 3}, "notes_on_the_results": {"notes": ["By their coarse meshes of k-points, the list's energies can be several meV off.", "The lowest orders that were compared lie within 1 meV per magnetic atom of each other, so in this method the crystal would order only below about 10 K, if at all, unless other pairs of spins couple more strongly.", "Spins are opposed in 2/3 of the Co–Co pairs at 4.83 Å and in 1/3 at 6.00 Å. The spins form alternating (101) layers, 4.0 Å apart.", "This is the lowest state found from five collinear starts. The list's distances and energies, per Co, are from rougher runs with fewer k-points, on the structure relaxed from parallel spins. With the full k-points, and relaxed only where that promised a gain, this state lies 0.7 meV per Co below parallel spins. Relaxing this order promised next to no gain, so its structure is the one to which the parallel start relaxed. The list leaves out the state without moments, which lies at +2604.", "The electrons with a U may settle in several states, and this is the lowest that a search found in this cell."]}}